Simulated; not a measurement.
{"formula": "Tb5Tl3", "space_group": "I4/mcm", "property": "plasma frequency and Fermi velocity", "method": {"name": "r²SCAN", "program": "Our DFT code and BoltzTraP2 26.3.1", "known_error": "In our tests on 28 metals, its plasma frequencies missed the measured ones by 13% in the median and were mostly too high, most of all in the magnets Fe and FeSn, at 1.7 and 2.6 times the measured."}, "notes": ["BoltzTraP2 interpolated the bands from 2418 irreducible k-points. The sums over the Fermi surface are at 300 K, without spin–orbit coupling. The plasma frequency is Drude's, unscreened. All electrons are taken to have one mean free path λ, which isn't calculated. Correlations that make electrons heavier are left out.", "These are the figures of the magnetic order that is given, and can change much with that order.", "The remaining notes are on the crystal's structure and ground state.", "Tb is calculated as trivalent, with its 4f electrons held in the core, so their moment and levels are left out. Its PAW file is pslibrary's, regenerated with an added f projector that was set by agreement with VASP.", "The ground state's values with spin–orbit coupling are our DFT code's without it, plus the changes that VASP finds in r²SCAN, since our DFT code can't add it with our PAW files that hold 4f electrons in the core."], "caution": "The crystal's structure or ground state is in some doubt; see the notes after the results.", "structure": {"cell": {"a": 12.106, "c": 6.231}, "sites": [["Tb", "4b", 0, 0.5, 0.25], ["Tb", "16k", 0.0836, 0.2167, 0], ["Tl", "4a", 0, 0, 0.25], ["Tl", "8h", 0.1597, 0.6597, 0]], "relaxed_in": "r²SCAN", "starting_structure": "a calculated one from the Materials Project"}, "values": {"plasma_frequency_eV": 1.92, "rms_fermi_velocity_1e5_m_per_s": 2.85, "resistivity_times_mean_free_path_1e-16_ohm_m2": 44.7, "lowest_plasma_frequency_eV": 1.34, "highest_plasma_frequency_eV": 2.73, "resistivity_times_mean_free_path_along_best_axis_1e-16_ohm_m2": 26.2, "resistivity_times_mean_free_path_along_worst_axis_1e-16_ohm_m2": 69.3, "spin_polarisation_of_current_percent": 8}, "ground_state": {"method": "r²SCAN", "program": "our DFT code", "energy_above_hull_meV_per_atom": 5, "magnetic_order_without_4f_moments": "ferromagnetic"}, "notes_on_the_results": {"notes": ["The plasma frequency is 1.34 eV in the ab plane and 2.73 along c, with a root mean square of 1.92.", "The resistivity times λ is 69.3 × 10⁻¹⁶ Ω m² in the ab plane and 26.2 along c, with a harmonic mean of 44.7.", "The mean plasma frequency is 1.41 eV for the majority spin and 1.30 eV for the minority spin, which add in squares. In these sums the two spins have 0.39 and 0.10 states per eV and atom, with root-mean-square velocities of 2.36 and 4.22 × 10⁵ m/s. With one relaxation time, the current's spin polarisation is 8%, in favour of the majority spin.", "The remaining notes are on the crystal's structure and ground state.", "DFT often gives a metal weak moments, outside its 4f shells, that the real one lacks, so this one's may not be real. In the real crystal, ordered 4f spins can induce such weak moments, and set their order.", "Its lanthanide's own metal may have a lower magnetic order or stacking than we have counted, which could raise the energy above the hull slightly."]}, "run_times": {"this_property": ["Our DFT code, r²SCAN single point with band energies, 12 runs (16 atoms, 192 k-points, spin-polarised): from 51 s (bands at 26 k-points) to 2.3 min (bands at 780 k-points) on 16 vCPUs (AMD EPYC), summing to 19 min.", "BoltzTraP2, band interpolation and Boltzmann transport, 5 runs (16 atoms): from 4 s (20 bands, 26 irreducible k-points) to 56 s (20 bands, 2,418 irreducible k-points) on 4 vCPUs (AMD EPYC), summing to 81 s.", "Together these used 5.2 vCPU-hours."]}}